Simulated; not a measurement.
{"title": "The residual resistivity of NiAl (CsCl type) with Sb on sites of Al, 2.8 for each 100 of all its sites, which is 6% of its Al sites", "composition, at.%": {"Ni": 50.0, "Al": 47.2, "Sb": 2.8}, "the perfect crystal": "NiAl (CsCl type), Pm-3m (221)", "series": ["The residual resistivity of NiAl (CsCl type) with Sb on sites of Al", "The residual resistivity of NiAl (CsCl type) with defects, about 3 for each 100 of all the crystal's sites", "The residual resistivity of aluminides with Sb on sites of Al, about 3 for each 100 of all the crystal's sites"], "method": "The Kubo–Greenwood formula, summed by our own script on the levels and velocities of plane-wave PAW DFT in VASP 6.6.1, in r²SCAN, PBEsol and LDA, all on structures that PBEsol relaxed at 400 eV on 2×2×2 k-points. Each method has one self-consistent run on each cell, on 8 other inequivalent k-points, at 400 eV, with a Gaussian smearing of 0.1 eV and the PBE PAW datasets Al, Ni and Sb. These cells have no spin, since PBEsol, begun with parallel moments, had kept none over 0.15 μB by the end of its relaxation, though its iterations can lose weak ones. A periodic cell conducts perfectly by itself, so each one's conductivity, as a mean over directions, was summed with an added scattering rate η of 0.1 to 0.5 eV (a Lorentzian's half width), and fitted to 1/(ρ + aη) + cη. The result is the cells' mean ρ, and the extrapolation is our own. The atoms are at rest, so it leaves out phonons, as well as grain boundaries, surfaces, spin–orbit coupling and localisation beyond the cell.", "structures found by": "Three supercells of different shapes each had 106 Ni and 106 Al sites. In each, 6 random Al atoms were replaced by Sb. Each cell was shaken and relaxed on the learned potential PET-MAD, and PBEsol then relaxed its atoms and its cell. The disorder is frozen in, and wasn't annealed. We didn't calculate whether the crystal would hold so much, or would hold it in this form, so a real film may instead have other defects, clusters or a second phase.", "our tests": "We compared about 680 of our results with about 3 defects for each 100 sites, in PBEsol, with the dilute limit by another method and program, which they needn't match exactly. In hosts with ample carriers, about 530 defects with no spin gave a median of 0.99 times that limit, with four fifths between 0.78 and 1.22 times, and all between 0.3 and 2.5. Another 70 weak scatterers, whose limit is under 5 µΩ·cm, gave 0.8 to 2.3 times, and 34 that were run with spin 0.2 to 1.9. In semimetals and other hosts with few carriers, 46 gave 0.1 to 3.3 times. That leaves out the cases that we call unresolved and ten whose guests lay in another place, and no larger amount was compared. The functionals share these errors, so their spread is no bound on them.", "lab check": "This method narrowly passed its lab check on crystals. r²SCAN (or PBEsol, for three with moments) was off by a factor of 1.32 on average, where our limit for passing is 1.35, against the measured residual resistivities of 21 crystals with 2 to 26% of vacancies or solutes. It gave 0.6 to 1.3 times the measured value, but 3.5 times for one nitride whose perfect crystal is unstable. It put in the right order all ten pairs that differ only in amount, and whose measured values differ by over 20%. None had interstitials or exchanged atoms, and none was of NiAl, TiN, Ru, Mo, Rh or Ir.", "results": {"r²SCAN": {"the residual resistivity, in µΩ·cm": 5.3, "the same from each cell alone, µΩ·cm": [5.9, 4.9, 5.0], "the same from η of 0.2 to 0.6 eV, µΩ·cm": 5.8, "the same for the perfect crystal, which should give zero, µΩ·cm": 0.3, "states at the Fermi level, per eV and atom": 0.37, "the perfect crystal's states there": 0.38}, "PBEsol": {"the residual resistivity, in µΩ·cm": 5.3, "the same from each cell alone, µΩ·cm": [5.9, 5.2, 4.8], "the same from η of 0.2 to 0.6 eV, µΩ·cm": 5.8, "the same for the perfect crystal, which should give zero, µΩ·cm": 0.3, "states at the Fermi level, per eV and atom": 0.39, "the perfect crystal's states there": 0.39}, "LDA": {"the residual resistivity, in µΩ·cm": 5.3, "the same from each cell alone, µΩ·cm": [5.8, 5.4, 4.8], "the same from η of 0.2 to 0.6 eV, µΩ·cm": 5.8, "the same for the perfect crystal, which should give zero, µΩ·cm": 0.3, "states at the Fermi level, per eV and atom": 0.38, "the perfect crystal's states there": 0.39}}, "the methods' range, as % of their mean": 0, "the resistivity over the number of defects for each 100 of all the sites, µΩ·cm": {"r²SCAN": 1.9, "PBEsol": 1.9, "LDA": 1.9}, "each element's rough share of the states at the Fermi level within the atoms' spheres, in r²SCAN, %": {"Ni": 90, "Al": 8, "Sb": 1}, "the relaxed cells, in PBEsol": {"density, g/cm³": 6.33, "the perfect crystal's density, g/cm³": 6.1, "swelling over the perfect crystal with as many sites, % by volume (unsure by 0.5 points or more)": 2.3, "the largest principal strain of any cell against the perfect crystal, at equal volumes, % (unsure by up to 2 points)": 0.2, "rms move of the atoms from their sites, Å": 0.05, "shortest and typical distance from an atom of the first element to the nearest of the second, Å": {"Sb–Sb": [3.09, 4.5], "Sb–Al": [2.82, 2.9], "Sb–Ni": [2.5, 2.54], "Al–Al": [2.75, 2.83], "Al–Ni": [2.39, 2.46], "Ni–Ni": [2.71, 2.83]}}, "the first cell": {"vectors, Å": [[-0.001, -11.548, 5.749], [2.875, -5.766, -11.482], [14.393, 2.887, 2.872]], "atoms, Å": [["Al", 4.28, -10.18, -7.21], ["Al", 4.3, -15.84, -4.31], ["Al", 4.28, -12.98, -4.3], ["Al", 4.29, -12.98, -1.41], ["Al", 4.23, -10.13, -4.29], ["Al", 4.29, -10.12, -1.4], ["Al", 4.3, -10.11, 1.44], ["Al", 4.25, -10.09, 4.31], ["Al", 4.23, -7.22, -4.22], ["Al", 4.3, -7.23, -1.39], ["Al", 4.3, -7.22, 1.43], ["Al", 4.31, -7.22, 4.28], ["Al", 4.28, -4.23, -7.19], ["Al", 4.35, -4.29, -4.27], ["Al", 4.3, -4.31, -1.39], ["Al", 4.32, -4.35, 1.41], ["Al", 7.2, -10.13, -7.26], ["Al", 4.29, -12.98, 1.46], ["Al", 4.3, -1.43, -1.41], ["Al", 4.3, -1.45, 1.42], ["Al", 7.18, -15.85, -4.32], ["Al", 7.17, -13.04, -4.31], ["Al", 7.19, -12.98, -1.41], ["Al", 7.2, -10.12, -1.36], ["Al", 7.2, -10.11, 1.39], ["Al", 7.26, -7.22, -7.26], ["Al", 7.2, -7.22, -1.35], ["Al", 7.21, -7.22, 1.43], ["Al", 7.23, -7.17, 4.27], ["Al", 10.1, -12.97, -4.31], ["Al", 7.14, -4.28, -7.19], ["Al", 7.2, -4.23, -4.27], ["Al", 7.2, -4.32, -1.42], ["Al", 7.21, -4.33, 1.42], ["Al", 7.22, -4.34, 4.27], ["Al", 7.19, -12.97, 1.46], ["Al", 7.21, -1.5, -1.42], ["Al", 7.21, -1.45, 1.43], ["Al", 10.11, -7.27, -7.2], ["Al", 7.22, -10.09, 7.17], ["Al", 10.12, -12.93, -1.4], ["Al", 10.15, -10.11, -4.3], ["Al", 10.1, -10.1, -1.41], ["Al", 10.1, -10.1, 1.44], ["Al", 10.16, -10.1, 4.31], ["Al", 10.15, -7.22, -4.3], ["Al", 10.1, -7.21, -1.42], ["Al", 10.1, -7.21, 1.42], ["Al", 10.1, -7.2, 4.3], ["Al", 12.98, -12.95, -4.31], ["Al", 10.1, -4.32, -4.24], ["Al", 10.11, -4.32, -1.41], ["Al", 10.09, -4.33, 1.43], ["Al", 10.08, -4.34, 4.29], ["Al", 10.11, -1.44, -4.3], ["Al", 10.1, -1.45, -1.43], ["Al", 10.11, -1.47, 1.43], ["Al", 12.97, -7.23, -7.19], ["Al", 10.11, 1.45, 1.43], ["Al", 12.97, -12.97, -1.42], ["Al", 12.97, -10.09, -4.31], ["Al", 12.96, -10.09, -1.43], ["Al", 12.95, -10.08, 1.44], ["Al", 12.95, -10.08, 4.32], ["Al", 12.97, -7.23, -4.3], ["Al", 12.96, -7.22, -1.43], ["Al", 12.95, -7.22, 1.44], ["Al", 12.95, -7.21, 4.31], ["Al", 12.94, -7.2, 7.19], ["Al", 13.03, -4.33, -7.18], ["Al", 12.95, -4.34, -4.3], ["Al", 12.96, -4.34, -1.43], ["Al", 12.95, -4.35, 1.45], ["Al", 12.94, -4.34, 4.3], ["Al", 15.82, -10.1, -4.31], ["Al", 12.97, -1.42, -4.29], ["Al", 12.9, -1.44, -1.42], ["Al", 12.95, -1.45, 1.45], ["Al", 12.94, -1.46, 4.29], ["Al", 12.94, 1.47, 1.46], ["Al", 15.82, -4.32, -7.18], ["Al", 15.81, -12.96, -1.44], ["Al", 15.81, -10.09, -1.43], ["Al", 15.81, -10.08, 1.45], ["Al", 1.41, -12.91, 1.46], ["Al", 15.81, -7.23, -4.31], ["Al", 15.8, -7.24, -1.42], ["Al", 1.42, -10.11, -1.42], ["Al", 1.42, -10.09, 1.45], ["Al", 1.41, -10.09, 4.31], ["Al", 15.76, -4.34, -4.31], ["Al", 15.81, -4.4, -1.41], ["Al", 1.42, -7.24, -1.41], ["Al", 1.42, -7.23, 1.43], ["Al", 4.28, -13.01, -7.2], ["Al", 15.81, -1.42, -4.36], ["Al", 1.42, -4.33, -1.35], ["Al", 1.42, -4.34, 1.43], ["Al", 1.42, -1.42, -1.42], ["Al", 4.29, -7.2, -10.11], ["Ni", 14.36, -2.9, 5.72], ["Ni", 17.24, -14.4, -2.85], ["Ni", 2.85, -14.41, -5.74], ["Ni", 2.85, -14.41, -2.87], ["Ni", 2.85, -11.56, -5.74], ["Ni", 2.85, -11.55, -2.85], ["Ni", 2.85, -11.54, 0.02], ["Ni", 2.86, -11.54, 2.89], ["Ni", 2.82, -8.69, -8.65], ["Ni", 2.84, -8.7, -5.72], ["Ni", 2.86, -8.68, -2.83], ["Ni", 2.85, -8.67, 0.02], ["Ni", 2.86, -8.66, 2.86], ["Ni", 2.83, -5.72, -8.65], ["Ni", 2.87, -5.76, -5.73], ["Ni", 2.88, -5.79, -2.79], ["Ni", 2.85, -5.78, 0.02], ["Ni", 2.86, -5.79, 2.84], ["Ni", 2.87, -2.83, -5.75], ["Ni", 2.89, -2.83, -2.81], ["Ni", 2.86, -2.88, 0.01], ["Ni", 2.86, 0.02, 0.01], ["Ni", 5.72, -14.41, -5.75], ["Ni", 5.73, -14.4, -2.87], ["Ni", 5.69, -11.59, -5.8], ["Ni", 5.68, -11.59, -2.8], ["Ni", 5.74, -11.57, 0.02], ["Ni", 5.71, -11.58, 2.86], ["Ni", 5.78, -8.7, -8.66], ["Ni", 5.73, -8.76, -5.77], ["Ni", 5.69, -8.69, -2.8], ["Ni", 5.74, -8.67, 0.01], ["Ni", 5.72, -8.63, 2.83], ["Ni", 5.74, -8.62, 5.75], ["Ni", 5.78, -5.71, -8.65], ["Ni", 5.72, -5.63, -5.76], ["Ni", 5.69, -5.72, -2.79], ["Ni", 5.76, -5.77, 0.01], ["Ni", 5.77, -5.79, 2.84], ["Ni", 5.74, -2.86, -5.73], ["Ni", 5.74, -2.86, -2.83], ["Ni", 5.76, -2.88, 0.01], ["Ni", 5.77, -2.91, 2.84], ["Ni", 5.73, -0.02, 0.03], ["Ni", 8.61, -14.38, -2.9], ["Ni", 8.7, -11.59, -5.81], ["Ni", 8.71, -11.59, -2.8], ["Ni", 8.65, -11.56, 0.02], ["Ni", 8.7, -11.58, 2.85], ["Ni", 8.68, -8.67, -5.8], ["Ni", 8.69, -8.67, -2.81], ["Ni", 8.66, -8.66, 0.01], ["Ni", 8.7, -8.63, 2.83], ["Ni", 8.7, -8.62, 5.77], ["Ni", 8.61, -5.77, -8.66], ["Ni", 8.65, -5.75, -5.76], ["Ni", 8.69, -5.73, -2.81], ["Ni", 8.65, -5.76, 0.0], ["Ni", 8.66, -5.77, 2.84], ["Ni", 8.62, -2.84, -5.7], ["Ni", 8.66, -2.87, -2.85], ["Ni", 8.66, -2.89, 0.0], ["Ni", 8.66, -2.9, 2.85], ["Ni", 8.7, -0.04, 0.03], ["Ni", 11.58, -14.38, -2.91], ["Ni", 11.53, -11.54, -5.75], ["Ni", 11.54, -11.54, -2.86], ["Ni", 11.55, -11.54, 0.02], ["Ni", 11.53, -11.54, 2.88], ["Ni", 11.53, -8.67, -5.75], ["Ni", 11.53, -8.66, -2.85], ["Ni", 11.53, -8.66, 0.01], ["Ni", 11.52, -8.65, 2.87], ["Ni", 11.52, -8.64, 5.75], ["Ni", 11.57, -5.81, -8.65], ["Ni", 11.57, -5.81, -5.72], ["Ni", 11.53, -5.78, -2.86], ["Ni", 11.53, -5.78, 0.0], ["Ni", 11.52, -5.78, 2.87], ["Ni", 11.51, -5.76, 5.74], ["Ni", 11.58, -2.84, -5.7], ["Ni", 11.55, -2.89, -2.86], ["Ni", 11.54, -2.9, 0.01], ["Ni", 11.52, -2.91, 2.87], ["Ni", 11.53, 0.0, 0.01], ["Ni", 11.52, -0.01, 2.87], ["Ni", 14.39, -14.41, -2.86], ["Ni", 14.39, -11.52, -2.86], ["Ni", 14.38, -11.52, 0.01], ["Ni", 14.35, -11.49, 2.86], ["Ni", 14.39, -8.67, -5.75], ["Ni", 14.39, -8.66, -2.87], ["Ni", 14.39, -8.65, 0.01], ["Ni", 14.37, -8.65, 2.88], ["Ni", 14.37, -8.64, 5.77], ["Ni", 14.39, -5.79, -5.75], ["Ni", 14.38, -5.79, -2.87], ["Ni", 14.38, -5.79, 0.02], ["Ni", 14.38, -5.79, 2.88], ["Ni", 14.37, -5.78, 5.74], ["Ni", 14.39, -2.87, -5.74], ["Ni", 14.36, -2.92, -2.89], ["Ni", 14.36, -2.93, 0.05], ["Ni", 14.37, -2.91, 2.88], ["Ni", 14.34, 0.06, 0.06], ["Ni", 14.36, 0.01, 2.88], ["Sb", 4.31, -7.21, -7.2], ["Sb", 7.21, -10.22, -4.29], ["Sb", 7.21, -10.1, 4.29], ["Sb", 7.17, -7.13, -4.29], ["Sb", 10.11, -4.3, -7.18], ["Sb", 1.41, -4.31, -4.27]]}, "run_times": ["relaxations with the learned potential PET-MAD, and not DFT, 4 runs (212 atoms): 29 to 32 s each on 4 vCPUs (AMD EPYC, Intel Xeon).", "PBEsol test for moments, in VASP, 4 runs (212 atoms): 1,631 to 2,185 s each on 32 vCPUs (AMD EPYC, Intel Xeon).", "PBEsol relaxation, in VASP, 4 runs (212 atoms): 535 to 2,036 s each on 32 vCPUs (AMD EPYC, Intel Xeon).", "r²SCAN single point with optical matrix elements, in VASP, 6 runs (212 atoms): 2,365 to 4,824 s each on 32 vCPUs (AMD EPYC, Intel Xeon).", "PBEsol single point with optical matrix elements, in VASP, 6 runs (212 atoms): 1,692 to 2,184 s each on 32 vCPUs (AMD EPYC, Intel Xeon).", "LDA single point with optical matrix elements, in VASP, 6 runs (212 atoms): 1,559 to 5,946 s each on 32 vCPUs (AMD EPYC)."]}